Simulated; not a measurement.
{"formula": "Ba2ZnO3", "space_group": "C2/c", "property": "point defect", "of": {"defect": "Al on Zn's site"}, "method": {"name": "r²SCAN supercell at one k-point, searched from several starting structures in PBEsol, corrected for its size, and set against HSE06's band edges", "program": "VASP 6.6.1, with our DFT code for the band edges and the permittivity, and pydefect 0.10.1 for the correction", "known_error": "Twenty donors' levels were 0.15 eV from measured ones on average, but the seven deeper than 0.1 eV were 0.4 off and the worst 1.4; formation energies were 0.5 eV off for Schottky and Frenkel pairs, nearly all in halides, and a like calculation of neutral oxygen vacancies was 0.8 eV off."}, "notes": ["Charges from +1 to −1 were calculated, in a supercell of 72 atoms whose images lie 10.5 Å apart. There, at one mean-value k-point, away from Γ, VASP relaxed nine defect structures with PBEsol, and then, with r²SCAN, the best at each charge that the defect held. A relaxation stops, often at its first step in the second functional, once it is predicted to gain under 4 meV more in the first or 8 meV in the second, and that gain is counted. One that runs out of steps may have up to 50 meV left. The size correction (after Kumagai and Oba) uses a static permittivity of 17 to 22 by axis.", "The remaining notes are on the crystal's structure and ground state.", "The gap in r²SCAN is typically 20 to 30% too narrow, by our tests."], "caution": "Some of these results are doubtful; see the notes after them.", "values": {"host_band_gap_eV": 4.41, "stable_charges": null, "transition_levels": [{"charges": "+1/0", "above_valence_band_eV": null, "below_conduction_band_eV": null}], "formation_energy_with_fermi_level_at_valence_band_top_eV": {"+1": -2.74, "0": null}, "formation_energy_with_fermi_level_in_mid_gap_eV": -0.53, "growth_for_these_energies": {"favours_the_defect": "most", "chemical_potentials_from_elements_at_0_K_eV": {"Al": -3.73, "Zn": -0.09}, "in_equilibrium_with": ["solid BaO from the Materials Project", "solid BaZn₁₃ from the Materials Project", "solid Ba₄Al₂O₇ from the Materials Project"]}}, "structure": {"cell": {"a": 5.849, "b": 11.374, "c": 12.585, "beta": 93.29}, "sites": [["Ba", "8f", 0.2336, 0.2051, 0.3474], ["Ba", "8f", 0.2409, 0.1037, 0.925], ["Zn", "8f", 0.2294, 0.4983, 0.8362], ["O", "4e", 0, 0.003, 0.25], ["O", "4e", 0, 0.4063, 0.25], ["O", "8f", 0.1818, 0.3297, 0.8669], ["O", "8f", 0.2271, 0.0985, 0.5352]], "relaxed_in": "r²SCAN", "starting_structure": "a measured one from the Crystallography Open Database"}, "ground_state": {"method": "r²SCAN", "program": "our DFT code", "energy_above_hull_meV_per_atom": 0, "magnetic_order": "none"}, "notes_on_the_results": {"notes": ["Aligned by the mean electrostatic potential, HSE06's valence-band top lies 0.81 eV below r²SCAN's, and its conduction-band bottom 0.21 eV above r²SCAN's, whose gap is 3.39 eV with the supercell's settings. Unless it is said below, a deep level stays put while those edges move, so its depth changes by that edge's shift.", "The level (+1/0) isn't settled: at a charge of 0, the search for a trapped electron found only one that has at most a quarter of its orbital on any one atom, and whose depth this method can't give. Such a carrier can still be a small polaron that one atom shares with its neighbours. By r²SCAN or r²SCAN+rVV10, with the self-interaction taken out, most that we examined had over two thirds of their orbital on seven atoms. Whatever that state's energy, the charges +1 and −1 cross 4.03 eV above the valence-band top and 0.38 eV below the conduction-band bottom, so the donor level is at least that deep.", "At a charge of +1, it has 4 O at 1.78 Å, where Zn had 4 O at 1.97 to 2.00 Å. At a charge of −1, it has 4 O at 1.77 Å, where Zn had 4 O at 1.97 to 2.00 Å, and one O atom has moved 0.9 Å towards the defect's site.", "These further numbers aren't settled. A state at a charge of 0 isn't counted, since a carrier might trap itself more deeply. If it is counted, then by r²SCAN's own states, at +1, 0 and −1, (+1/0) lies 0.00 eV inside the conduction band. At a charge of 0 the search for a trapped electron found one that is bound by 0.31 eV, but only 19% of it lies on its leading atom. The distortion that traps the electron costs 1.48 eV, so that its light would peak at 2.62 eV.", "Whether a charge more negative than 0 is stable isn't known, since that turns on an energy that this method can't give.", "These numbers aren't settled, and are only for information. The charges that came out stable are +1 and −1. With the Fermi level at the valence-band top, the formation energy came out at 1.66 eV or less at a charge of 0 and 5.33 eV at −1. A bound isn't a run's energy, but that of the next charge with a weakly bound carrier added. Counted from the valence-band top, the runs put the level (+1/−1) at 4.03 eV.", "O₂ is taken as no richer than at 1000 K and 1 bar, and all else is at 0 K. With the Fermi level less than 2.74 eV above the valence-band top its energy is below zero, so it would form until it had pushed the Fermi level back.", "Only the nearest neighbours are listed, so longer bonds may be left out. HSE06 often makes so wide a gap too narrow, by a few tenths of an eV or, in the widest, by over 2 eV, so levels may lie further from one edge or both than is given, and one just inside the true gap may be missed. The edges' error also passes into the formation energies of charged states, and of those with a shallow or localised carrier."]}, "run_times": {"this_property": ["Our DFT code, r²SCAN single point (24 atoms, 24 k-points): 13 s on 4 vCPUs (AMD EPYC).", "Our DFT code, HSE06 single point with band energies (24 atoms, 20 k-points, bands at 1 k-point): 2.6 min on 16 vCPUs (AMD EPYC).", "Our DFT code, r²SCAN single point with band energies (24 atoms, 50 k-points, bands at 4 k-points): 10 s on 16 vCPUs (AMD EPYC).", "Our DFT code, r²SCAN DFPT Γ-point phonons, permittivity and Born charges with their ground state (24 atoms, 24 k-points, further k-points of its own for the field's response): 72 s on 16 vCPUs (AMD EPYC).", "pydefect, finite-size charge corrections, 15 runs: 2 to 3 s each on 4 vCPUs (AMD EPYC), summing to 38 s.", "Its runs, timed or not, include those on the perfect crystal, and any on an element, but not those behind its hull of competing phases."]}}